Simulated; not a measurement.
{"step": "MoO2(NH)* → MoO2N* + H*", "face": "β-Mo₂N(001)", "about": "Part of a network of reactions for the thermal atomic layer deposition of Mo2N on itself. The slab was cut from the crystal at rev-vdW-DF2's lattice (a = 4.244, c = 7.987 Å), and is 10.3 Å thick, with its lowest 67% of atoms held and Mo and N outermost. In rev-vdW-DF2 it had the lowest surface energy of 12 endings with the film's own formula, of 8 low-index faces that aren't polar, each in its smallest cell. In rev-vdW-DF2's tests of this slab with Cl, CO and an adatom, a finer k-mesh than the energies' moved an energy of adsorption by up to 0.03 eV (1.3%), a wider cell (where the site was the same) by 0.01 eV (0.4%), and more held layers by 0.01 eV (0.6%), where the percentages are of those energies' mean size. In rev-vdW-DF2 3.5% of the bulk crystal's phonon modes are imaginary, down to 125i cm⁻¹, so it may distort, though this slab didn't. By that functional's static energies this ending would take up more N wherever the film is stable, so a lone fragment here binds to a face that would probably be partly covered. Vibrations are taken on a rigid slab, so by the reduced mass the stretch of a bond to one of its N, other than H's, can be a quarter or more too low. The film is taken to be this form of the crystal, though it may grow in another, or be amorphous.", "method": "Plane-wave PAW DFT in our DFT code. rev-vdW-DF2 made the structures and vibrations, from starts that learned potentials proposed, and r²SCAN+rVV10, optB88-vdW and RPBE are single points on those structures. optB88-vdW is close kin to rev-vdW-DF2, so their agreement shows little, and RPBE has no dispersion, so it binds large fragments too weakly. A star marks what is adsorbed. Each fragment is alone in its cell on a clean face, where a film that grows is crowded and rough. Energies are electronic, with no zero-point energy unless they say so. The slab is Mo72N36, with its lowest 72 atoms held, in a cell of 1.08 nm² by 27.5 Å, with a dipole correction. Its k-mesh is 2×2 shifted for structures and 3×3 shifted for energies, which are extrapolated from a Gaussian smearing of 0.2 eV. Each energy had a search for lower electronic states. rev-vdW-DF2's also tested for a magnet, and the other methods have spin only where it found one. Wavenumbers are with the slab held still, so by the reduced mass the stretch of a bond to one of its atoms is too low, by up to about half where that atom is much the lighter. Reactants and products are each at their lowest found, and apart, from runs that aren't among those timed here. Atoms count as bonded within 1.22 times the sum of their covalent radii plus 0.1 Å, and hollows of different stacking aren't told apart.", "search": "The learned potential PET-MAD began 18 scans and 40 guesses with the bonds half made, and refined the lowest, which it also tried at 24 other places. Another learned potential climbed from 32 copies of the lowest tops. DFT tried 4 of the lowest paths, and a lower one may exist. Moves between sites and conformers are taken to be faster than the step. One calculator jumped between all these structures, which is the likely cause of any warning on its trajectory's energy.", "known_errors": ["Against 15 barriers of small molecules on Ru, Rh, Ir and NiAl, derived from measurements (three are those of functionals that match molecular beams, one of them RPBE), the mean absolute error was 0.41 eV (46% of the mean size) in rev-vdW-DF2, 0.50 (55%) in r²SCAN+rVV10, 0.35 (39%) in optB88-vdW and 0.16 (18%) in RPBE. On average rev-vdW-DF2 put the 7 from the gas 0.56 eV (77%) too low, the 5 splittings on the surface 0.29 eV (31%) too low and the 3 recombinations 0.28 eV (22%) too high. In rev-vdW-DF2, 29 differences between them of over 0.2 eV (0.87 on average) were 58% off, and 86% had the right sign. So rev-vdW-DF2 missed our pass mark (0.2 eV and 25%, with differences under 50% off and 85% right in sign). RPBE met it. Trends between faces are barely tested. No measured case had a halogen, a precursor or a large ligand, or was on Mo or a silicide.", "In all 26 whole reactions that were checked against tabulated enthalpies (of metal halides, carbonyls and RuO₄), all four methods put the way from the gaseous precursor to the film too far uphill, by a mean 1.6 to 1.9 eV a molecule (47% to 57% of the mean size). Their spread doesn't show this error, and how it's shared among the steps is unknown.", "A random 162 steps were searched again on PET-MAD alone, about three times as hard and from another seed. In rev-vdW-DF2 its top was over 0.1 eV lower (about 14% of a typical barrier) in 24, and that much higher in 11. Only 10 of the lower ones were converged saddles that lead to the products, and those were at most 0.5 eV lower.", "As a test of the program alone, VASP made r²SCAN+rVV10 single points on the same structures for 1099 steps of smaller fragments without spin. Its barriers differed from our DFT code's by a mean 0.004 eV (0.6% of their mean size), and by at most 0.03."], "outcome": "The top is a saddle that was converged on DFT's forces, with a negative curvature along its mode. DFT relaxations from its two sides gave the structures before and after it. Those could stop at 0.05 eV/Å, so either may be a shelf and no true minimum.", "top_above_the_reactants_eV": {"rev-vdW-DF2": 1.26, "r²SCAN+rVV10": 1.31, "optB88-vdW": 1.29, "RPBE": 1.28, "range": "0.05 eV, 4% of their mean size (0.05 eV without RPBE)"}, "reaction_energy_eV": {"rev-vdW-DF2": 0.0, "r²SCAN+rVV10": 0.02, "optB88-vdW": 0.05, "RPBE": 0.15, "range": "0.15 eV, of values near zero (0.05 eV without RPBE)", "signs": "too near zero to tell"}, "rates": {"about": "By transition-state theory, at kT/h over the highest in free energy of the top and the two sides, with no tunnelling, diffusion or count of equivalent paths. Where two fragments meet, a constant is per site, and is to be multiplied by both coverages. The adsorbate's atoms vibrate harmonically on a rigid slab, with imaginary modes and those under 50 cm⁻¹ raised to that, which understates the entropy of what is loosely bound.", "°C": [200, 300, 400], "forward": {"rev-vdW-DF2_zero_point_change_to_the_top_eV": -0.18, "rev-vdW-DF2_prefactor_over_the_top_at_300_°C_per_s": "9.0e+12", "log10_rate_constant_per_s": {"rev-vdW-DF2": [1.4, 3.4, 4.9], "r²SCAN+rVV10": [0.8, 3.0, 4.5], "optB88-vdW": [1.0, 3.1, 4.7], "RPBE": [1.2, 3.3, 4.8], "range": [0.6, 0.4, 0.4], "range_without_RPBE": [0.6, 0.4, 0.4]}}, "backward": {"rev-vdW-DF2_zero_point_change_to_the_top_eV": -0.02, "rev-vdW-DF2_prefactor_over_the_top_at_300_°C_per_s": "1.0e+13", "log10_rate_constant_per_s": {"rev-vdW-DF2": [-0.3, 2.1, 3.8], "r²SCAN+rVV10": [-0.5, 1.9, 3.5], "optB88-vdW": [0.0, 2.3, 3.9], "RPBE": [1.2, 3.3, 4.8], "range": [1.7, 1.4, 1.3], "range_without_RPBE": [0.5, 0.4, 0.4]}}}, "in_rev-vdW-DF2": {"apart": {"MoO2(NH)*": "Mo to 4 Mo; N to 1 Mo; O to 1 Mo (×2)", "MoO2N*": "Mo to 4 Mo; N to 2 Mo; O to 1 Mo (×2)", "H*": "H to 4 Mo"}, "along_the_path": {"before": {"eV_against_the_top_on_the_structures_mesh": -1.1, "parting_N2–H3_Å": 1.02, "bonded": "Mo to 4 Mo; N to 1 Mo; O to 1 Mo (×2)"}, "top": {"eV_against_the_top_on_the_structures_mesh": 0.0, "parting_N2–H3_Å": 1.44, "bonded": "Mo to 4 Mo; N to 1 Mo; H to 1 Mo; O to 1 Mo (×2)"}, "after": {"eV_against_the_top_on_the_structures_mesh": -0.92, "parting_N2–H3_Å": 2.78, "bonded": "Mo to 4 Mo; N to 1 Mo; H to 5 Mo; O to 1 Mo (×2)"}}, "at_the_top": {"bonds_to_the_slab_Å": {"Mo1–Mo(s)": [2.63, 2.74, 2.77, 3.25], "N2–Mo(s)": [2.06], "H3–Mo(s)": [1.9], "O4–Mo(s)": [1.97], "O5–Mo(s)": [1.97]}, "own_bonds_Å": {"Mo1–N2": 1.81, "Mo1–O4": 1.91, "Mo1–O5": 1.91}, "bader_charge_e": -1.51, "bader_charges_e": {"Mo1": 1.52, "N2": -0.98, "H3": -0.01, "O4": -1.01, "O5": -1.02}, "work_function_eV": {"clean": 4.15, "with_it": 4.69}, "d_band_centre_of_the_bonded_atoms_when_clean_eV": -0.3, "largest_move_of_a_slab_atom_Å": 0.24, "wavenumbers_cm-1": "1300i 102 121 199 209 218 320 357 395 451 580 630 634 746 1237", "structure_Å": "Mo1 0.00 0.00 1.71; N2 1.30 1.25 1.78; H3 2.45 1.73 1.06; O4 0.91 -1.68 1.86; O5 -1.67 0.91 1.85; Mo(s) 1.20 1.22 -0.28; Mo(s) -1.82 -1.76 -0.33; Mo(s) 1.03 -1.77 -0.11; Mo(s) -1.77 1.12 -0.11"}}, "run_times": ["a search for a fragment's poses with the learned potential PET-MAD (113 atoms): 797 s on 16 vCPUs (AMD EPYC).", "a search for a step's saddles with the learned potential PET-MAD (113 atoms): 813 s on 16 vCPUs (AMD EPYC).", "rev-vdW-DF2 search for a saddle and its ends in our DFT code, with the learned potential PET-MAD choosing the steps, 2 runs (113 atoms): 1,455 to 1,468 s each on 16 vCPUs (AMD EPYC, Intel Xeon).", "rev-vdW-DF2 relaxation of a slab in our DFT code (108 atoms): 56 s on 16 vCPUs (AMD EPYC).", "rev-vdW-DF2 single point on a slab in our DFT code, with a search for lower electronic states, 3 runs (108 to 113 atoms): 31 to 1,487 s each on 16 vCPUs (AMD EPYC, Intel Xeon).", "r²SCAN+rVV10 single point on a slab in our DFT code, with a search for lower electronic states, 2 runs (108 to 113 atoms): 227 to 251 s each on 16 vCPUs (AMD EPYC, Intel Xeon).", "optB88-vdW single point on a slab in our DFT code, with a search for lower electronic states, 2 runs (108 to 113 atoms): 95 to 125 s each on 16 vCPUs (Intel Xeon).", "RPBE single point on a slab in our DFT code, with a search for lower electronic states, 2 runs (108 to 113 atoms): 110 to 122 s each on 16 vCPUs (Intel Xeon).", "searches for saddles and their ends with a learned potential, and not DFT (113 atoms): 17 s on one shared H100.", "rev-vdW-DF2 force constants of an adsorbate by finite differences in our DFT code (113 atoms): 589 s on 16 vCPUs (AMD EPYC)."]}